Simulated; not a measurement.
{"formula": "Sc2ZrRu5Si2", "space_group": "P4/mbm", "property": "optical response and colour of a metal", "method": {"name": "r²SCAN", "program": "dft", "known_error": "In our tests on 21 metals, its reflectance near 633 nm missed the measured one by 4 percentage points in the median, but by 19 to 28 in copper, TiN and AuAl₂, and in an earlier test by 38 in VN."}, "notes": ["The spectrum is that of independent particles, without local fields or spin–orbit coupling. The free electrons' damping isn't calculated, but taken as 0.1 eV. The transitions between bands are smeared by 0.1 eV, and their lifetimes, which would smooth peaks and dips, are left out.", "A reflectance is a flat surface's at normal incidence, and the colour is that of its mirror reflection in daylight. They and ε are means over polarisations. The film is free-standing and has that mean ε, and the sunlight is AM1.5G. The sphere is far smaller than the wavelength, and a value for a range is a mean over photon energy.", "The lowest plasmon is taken as the first energy at which ε₁ rises through zero with an ε₂ under 2, or under 5 if that zero is sharp. The strongest peak of energy loss can lie far higher. Over 8 eV ε₁ often grazes zero, so the plasmon can be many eV wide, and another zero could have counted. Its energy hasn't been tested against measurement."], "structure": {"cell": {"a": 9.834, "c": 3.23}, "sites": [["Sc", "4g", 0.1725, 0.6725, 0], ["Zr", "2a", 0, 0, 0], ["Ru", "2c", 0, 0.5, 0.5], ["Ru", "8j", 0.0707, 0.2109, 0.5], ["Si", "4g", 0.3731, 0.8731, 0]], "relaxed_in": "r²SCAN", "starting_structure": "a calculated one from the Alexandria database"}, "values": {"unscreened_plasma_energy_of_free_electrons_eV": 3.55, "least_unscreened_plasma_energy_over_polarisations_eV": 3.19, "polarisation_of_plasmon_and_onset": "along c", "lowest_plasmon_eV": 20.16, "interband_onset_eV": null, "reflectance_percent": {"450 nm": 51, "550 nm": 49, "633 nm": 47, "650 nm": 47}, "permittivity_at_633_nm": {"ε1": 13, "ε2": 18}, "interband_ε2": {"0.5 eV": 34, "0.75 eV": 24, "1 eV": 17, "1.25 eV": 13, "1.5 eV": 13, "2 eV": 18, "3 eV": 20, "5 eV": 14}, "colour_CIELAB": {"L*": 76, "a*": -1, "b*": -2, "C*": 2}, "sunlight_absorbed_by_an_opaque_piece_percent": 50, "daylight_through_a_10_nm_film_percent": 21, "width_of_hyperbolic_range_eV": 0.0, "absorption_of_a_small_sphere_in_water_um2_per_um3": {"400 to 700 nm": 9.5, "700 to 1350 nm": 5.8}, "mean_interband_ε2_from_800_to_2500_nm": 19}, "ground_state": {"method": "r²SCAN", "program": "dft", "energy_above_hull_meV_per_atom": 23, "magnetic_order": "none"}, "notes_on_the_results": {"notes": ["The free electrons' plasma energy is 3.55 eV (3.2 across c and 4.2 along c). The plasmon is given for light polarised along c, where the crystal conducts best. That polarisation's ε₁ first rises through zero at 0.91 eV, but with an ε₂ of 14 that is too damped to count as a plasmon. The lowest zero that is sharp, or has little loss, is the plasmon at 20.16 eV.", "Up to 8 eV, the mean ε₂ of the transitions between bands has a local peak of 21 at 2.6 eV. For light polarised along c, the ε₂ of the transitions between bands is already over 1 at 0.3 eV, the lowest energy that is looked at, so no onset is given. A clear window, in which it stays under 1 just above the plasmon, is looked for only where the plasmon lies under 5 eV.", "At 633 nm, depending on the polarisation, it reflects 45% across c and 50% along c, a contrast of 5 points.", "Between 0.5 and 5 eV, a small sphere of it in water absorbs with its most prominent peak at 1.24 eV, where its cross-section for each volume is 8.1 μm² per μm³ and ε is 1.6 + 11i for the polarisation that absorbs most. By 5 eV that cross-section has risen further, to 38. The sphere's plasmon needs ε₁ near −3.5 and a small ε₂.", "From 3.41 eV to 4.54 eV, ε₁ is negative for one polarisation and positive for another, and that is the widest of several such stretches. But to count as hyperbolic it has to be larger in size than ε₂ in both, and no such range is 0.05 eV wide. Within that stretch it comes nearest at 4.16 eV, where ε is −1.1 + 13i across c and 4.6 + 17i along c."]}, "run_times": {"this_property": ["r²SCAN single point with independent-particle optics (20 atoms, 224 k-points, 112-point k-mesh for the optics, 298 bands, k·p interpolation between the k-points): 5.8 min on 4 vCPUs (Intel Xeon)."]}}